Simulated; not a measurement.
{"formula": "Ba6As3N", "space_group": "R-3", "property": "spin–orbit splittings at the band edges", "method": {"name": "r²SCAN with spin–orbit coupling", "program": "dft", "known_error": "In our tests on 11 semiconductors with no atom heavier than tellurium, r²SCAN's split-off energies were typically 5% under the measured ones (in Carrier and Wei, arXiv:cond-mat/0403409), while its gaps are usually too narrow, and its spin splittings have had only one test against measurement (Sakano et al., arXiv:1205.3005)."}, "notes": ["The bands, and so the gap, were made self-consistent with spin–orbit coupling, with no atom moved.", "The crystal has an inversion, which with time reversal keeps every level twofold, so no band's spins are split.", "Coordinates of k are in the reciprocal axes of the conventional cell."], "caution": "The crystal's structure or ground state is in some doubt; see the notes after the results.", "structure": {"cell": {"a": 13.621, "c": 14.175}, "sites": [["Ba", "18f", 0.036, 0.1954, 0.3978], ["Ba", "18f", 0.0349, 0.1916, 0.904], ["As", "18f", 0.0524, 0.2723, 0.1765], ["N", "3a", 0, 0, 0], ["N", "3b", 0, 0, 0.5]], "relaxed_in": "r²SCAN+rVV10", "starting_structure": "a calculated one from the Alexandria database"}, "values": {"r²SCAN_gap_without_the_coupling_eV": 0.91, "r²SCAN_gap_with_the_coupling_eV": 0.89, "valence_top_at": "zone-boundary point k = (0.5, 0.5, 0)", "conduction_bottom_at": "Γ", "valence_spin_splitting_meV": 0, "valence_spin_splitting_coefficient_α_eV_Å": 0, "conduction_spin_splitting_meV": 0, "conduction_spin_splitting_coefficient_α_eV_Å": 0}, "ground_state": {"method": "r²SCAN+rVV10", "program": "dft", "energy_above_hull_meV_per_atom": 90, "magnetic_order": "none"}, "notes_on_the_results": {"notes": ["Without the coupling, neither edge is a threefold level that lies clear of the other bands, so no split-off energy is given.", "The remaining notes are on the crystal's structure and ground state.", "At its size, the gap in r²SCAN+rVV10 is typically 20 to 40% too narrow, by our tests, and can be under half the real one."]}, "run_times": {"this_property": ["r²SCAN single point (20 atoms, 3×3×3 k-mesh): 20 s on 4 vCPUs (AMD EPYC).", "r²SCAN single point (20 atoms, 54 k-points): 11 s on 16 vCPUs (AMD EPYC).", "r²SCAN single point with band energies, 2 runs (20 atoms, 54 k-points): 19 s (bands at 32 k-points) and 24 s (bands at 33 k-points) on 16 vCPUs (AMD EPYC).", "r²SCAN+SOC single point with band energies (20 atoms, 3×3×3 k-mesh, with a search for the band edges over many further k-points): 24 s on 16 vCPUs (AMD EPYC).", "Together these used 22 vCPU-minutes."]}}